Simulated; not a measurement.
{"formula": "Hf6AlSn2", "space_group": "P-62m", "property": "optical response and colour of a metal", "method": {"name": "r²SCAN", "program": "dft", "known_error": "In our tests on 21 metals, its reflectance near 633 nm missed the measured one by 4 percentage points in the median, but by 19 to 28 in copper, TiN and AuAl₂, and in an earlier test by 38 in VN."}, "notes": ["The spectrum is that of independent particles, without local fields or spin–orbit coupling. The free electrons' damping isn't calculated, but taken as 0.1 eV. The transitions between bands are smeared by 0.1 eV, and their lifetimes, which would smooth peaks and dips, are left out.", "A reflectance is a flat surface's at normal incidence, and the colour is that of its mirror reflection in daylight. They and ε are means over polarisations. The film is free-standing and has that mean ε, and the sunlight is AM1.5G. The sphere is far smaller than the wavelength, and a value for a range is a mean over photon energy. The dip is the lowest clear local minimum from 390 to 750 nm, and its place is only rough.", "The lowest plasmon is taken as the first energy at which ε₁ rises through zero with an ε₂ under 2, or under 5 if that zero is sharp. The strongest peak of energy loss can lie far higher. Over 8 eV ε₁ often grazes zero, so the plasmon can be many eV wide, and another zero could have counted. Its energy hasn't been tested against measurement."], "structure": {"cell": {"a": 7.629, "c": 3.843}, "sites": [["Hf", "3f", 0.3952, 0, 0], ["Hf", "3g", 0.7533, 0, 0.5], ["Al", "1a", 0, 0, 0], ["Sn", "2d", "1/3", "2/3", 0.5]], "relaxed_in": "r²SCAN", "starting_structure": "a calculated one from the Alexandria database"}, "values": {"unscreened_plasma_energy_of_free_electrons_eV": 2.87, "least_unscreened_plasma_energy_over_polarisations_eV": 1.96, "polarisation_of_plasmon_and_onset": "along c", "lowest_plasmon_eV": 16.17, "interband_onset_eV": null, "reflectance_percent": {"450 nm": 45, "550 nm": 57, "633 nm": 59, "650 nm": 59}, "permittivity_at_633_nm": {"ε1": -1.1, "ε2": 26}, "dip_in_reflectance": {"wavelength_nm": 410, "reflectance_percent": 40}, "interband_ε2": {"0.5 eV": 37, "0.75 eV": 28, "1 eV": 20, "1.25 eV": 24, "1.5 eV": 26, "2 eV": 24, "3 eV": 11, "5 eV": 9.3}, "plasmonic_quality_−ε1/ε2_at_633_nm": 0.04, "colour_CIELAB": {"L*": 79, "a*": -1, "b*": 12, "C*": 12}, "sunlight_absorbed_by_an_opaque_piece_percent": 47, "daylight_through_a_10_nm_film_percent": 24, "width_of_hyperbolic_range_eV": 0.0, "absorption_of_a_small_sphere_in_water_um2_per_um3": {"400 to 700 nm": 16, "700 to 1350 nm": 4.0}, "mean_interband_ε2_from_800_to_2500_nm": 26}, "ground_state": {"method": "r²SCAN", "program": "dft", "energy_above_hull_meV_per_atom": 17, "magnetic_order": "none"}, "notes_on_the_results": {"notes": ["The free electrons' plasma energy is 2.87 eV (2.0 across c and 4.1 along c). The plasmon is given for light polarised along c, where the crystal conducts best. That polarisation's ε₁ first rises through zero at 0.84 eV, but with an ε₂ of 12 that is too damped to count as a plasmon. The lowest zero that is sharp, or has little loss, is the plasmon at 16.17 eV.", "Up to 8 eV, the mean ε₂ of the transitions between bands has local peaks of 30 at 1.7 eV and 9.5 at 7.2 eV. For light polarised along c, the ε₂ of the transitions between bands is already over 1 at 0.3 eV, the lowest energy that is looked at, so no onset is given. A clear window, in which it stays under 1 just above the plasmon, is looked for only where the plasmon lies under 5 eV.", "Between 0.5 and 5 eV, a small sphere of it in water absorbs with its most prominent peak at 2.48 eV, where its cross-section for each volume is 22 μm² per μm³ and ε is −1.4 + 11i for the polarisation that absorbs most. By 5 eV that cross-section has risen further, to 51. The sphere's plasmon needs ε₁ near −3.5 and a small ε₂.", "From 3.76 eV to 4.59 eV, ε₁ is negative for one polarisation and positive for another, and that is the widest of several such stretches. But to count as hyperbolic it has to be larger in size than ε₂ in both, and no such range is 0.05 eV wide. Within that stretch it comes nearest at 3.96 eV, where ε is −0.80 + 11i across c and 1.8 + 9.8i along c."]}, "run_times": {"this_property": ["r²SCAN single point with independent-particle optics (9 atoms, 396 k-points, 181 bands, k·p interpolation between the k-points): 2.1 min on 4 vCPUs (AMD EPYC)."]}}